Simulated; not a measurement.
{"formula": "NbFe4Ru", "space_group": "F-43m", "property": "orbital make-up of the electronic states", "method": {"name": "r²SCAN, with Löwdin's projections of the states", "program": "our DFT code", "known_error": "In our tests on 61 crystals, our DFT code and VASP agreed within 0.05 eV on a centre and 1 point on a share nine times in ten, but another choice of orbitals often changes a share by 10 to 60% of itself, and typically moves a centre by 0.1 eV, or by 0.3 for an early metal's d and 0.7 for a metal's p."}, "notes": ["Our DFT code projects the states on free atoms' orbitals, made orthogonal by Löwdin's method, and our own script averages over energy, so counts and shares are approximate.", "A shell's centre is the mean energy of the middle 80% of its filled states, over all its element's atoms, and its marks are the means around their 10% and 90% points. Its count includes its share of the bonds, so a formally empty shell has one too.", "Energies are from the Fermi level, and states are counted down to −12 eV, or −17 for Nb 4d. A shell may have gaps between its marks, so its centre is a mean and needn't be a level. Weight in a distant band can pull a mark far out, and the centre too.", "Densities of states are of both spins, and are converged to about 5%, except beside narrow peaks and in dips. Those at the Fermi level are averaged over about 0.1 eV, so beside a steep edge they take in its tail.", "The rest of the states lies in shells that aren't named, such as most elements' outer s, or in no orbital, as between the atoms. Most metals' empty p shells aren't projected on, so their neighbours' counts and shares take in part of that weight.", "The remaining notes are on the crystal's structure and ground state.", "r²SCAN puts the magnetic metals Cr, Fe and Co too low in energy beside many of their compounds, so one that has been made can seem unstable, most of all where that element is among its competing phases.", "r²SCAN can give a metal moments that are too large, or that the real one lacks, and can choose the wrong order."], "caution": "The crystal's structure or ground state is in some doubt; see the notes after the results.", "values": {"filled_shells": {"Nb 4d": {"electrons_per_atom": 4.3, "centre_eV": -2.71, "lower_mark_eV": -5.0, "upper_mark_eV": -0.8}, "Fe 3d": {"electrons_per_atom": 6.7, "centre_eV": -2.79, "lower_mark_eV": -4.8, "upper_mark_eV": -1.0}, "Ru 4d": {"electrons_per_atom": 7.3, "centre_eV": -2.57, "lower_mark_eV": -4.7, "upper_mark_eV": -1.0}}, "states_at_the_fermi_level_per_eV_per_atom": 0.77, "mean_states_per_eV_per_atom_in_ranges_from_the_fermi_level": {"−1.5 to 0 eV": 1.07, "−0.3 to 0 eV": 0.66, "0 to 0.3 eV": 1.03, "0 to 1.5 eV": 0.77}, "shares_at_the_fermi_level_percent": {"Fe 3d": 54, "Nb 4d": 19, "Ru 4d": 18, "the rest": 9}, "states_at_the_fermi_level_per_eV_per_atom_of_its_element": {"Nb 4d": 0.85, "Fe 3d": 0.63, "Ru 4d": 0.83}}, "structure": {"cell": {"a": 6.812}, "sites": [["Nb", "4a", 0, 0, 0], ["Fe", "16e", 0.6248, 0.6248, 0.6248], ["Ru", "4c", 0.25, 0.25, 0.25]], "relaxed_in": "r²SCAN", "starting_structure": "a calculated one from the Alexandria database"}, "ground_state": {"method": "r²SCAN", "program": "our DFT code", "energy_above_hull_meV_per_atom": 70, "magnetic_order": "ferrimagnetic"}, "notes_on_the_results": {"notes": ["Within 1.5 eV of the Fermi level the density of states, per eV and atom and averaged over about 0.1 eV, is highest (2.23) at −1.40 eV. It stays above half of that from −2.73 to −0.93 eV, which reaches beyond those 1.5 eV. Within 1.5 eV of the Fermi level it is lowest (0.31) at −0.70 eV.", "The remaining notes are on the crystal's structure and ground state.", "The ground state leaves out spin–orbit coupling, which is strong on Ru, and can change or remove the moments, and with them the order and any gap."]}, "run_times": {"this_property": ["Our DFT code, r²SCAN single point with density of states (6 atoms, 9×9×9 k-mesh, 17×17×17 k-mesh for the density of states, spin-polarised): 65 s on 4 vCPUs (AMD EPYC)."]}}